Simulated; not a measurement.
{"formula": "LaCuNb2O7Br", "space_group": "P4/mmm", "property": "effective masses", "method": {"name": "r²SCAN without spin–orbit coupling or phonons, as the bare bands' conductivity masses, averaged over each edge's carriers at 300 K", "program": "The DFT code and BoltzTraP2 26.3.1", "known_error": "We have no test on magnets, whose masses depend strongly on the functional."}, "notes": ["A carrier's mass is the harmonic mean over directions.", "The distance to the next band is the least at one k-point, among the states within 0.1 eV of the edge.", "The masses are averaged over magnetic domains.", "The moments are held in their order, which a real crystal may have lost at 300 K. Another order, even of nearly the same energy, can halve or double a heavy mass.", "Values are capped at 50 mₑ. A heavier mass is only rough, and the interpolation's noise can make it far too light.", "The remaining notes are on the crystal's structure and ground state.", "A real form can lie above another if it is made at high pressure or temperature. DFT can also misrank two forms, as r²SCAN puts rutile above anatase, and hcp Co above bcc.", "r²SCAN can choose the wrong magnetic order, or give one to a crystal that really has none."], "caution": "Some of these results are doubtful; see the notes after them.", "structure": {"cell": {"a": 3.894, "c": 11.702}, "sites": [["La", "1a", 0, 0, 0], ["Cu", "1d", 0.5, 0.5, 0.5], ["Nb", "2h", 0.5, 0.5, 0.1917], ["O", "1c", 0.5, 0.5, 0], ["O", "2h", 0.5, 0.5, 0.3435], ["O", "4i", 0, 0.5, 0.1554], ["Br", "1b", 0, 0, 0.5]], "relaxed_in": "r²SCAN", "starting_structure": "a calculated one from the Materials Project"}, "values": {"electron_mass_mₑ": 1.6, "electron_masses_by_direction_mₑ": {"in the ab plane": 1.2, "along c": 3.5}, "electron_density_of_states_mass_mₑ": 2.3, "effective_density_of_conduction_states_at_300_K_per_cm3": 9e+19, "distance_to_the_next_conduction_band_of_its_spin_eV": 1.64, "hole_mass_mₑ": 0.81, "hole_masses_by_direction_mₑ": {"in the ab plane": 0.54, "along c": "over 50"}, "hole_density_of_states_mass_mₑ": 2.4, "effective_density_of_valence_states_at_300_K_per_cm3": 9.5e+19, "distance_to_the_next_valence_band_of_its_spin_eV": 0.87}, "ground_state": {"method": "r²SCAN", "program": "dft", "energy_above_hull_meV_per_atom": 37, "magnetic_order": "antiferromagnetic"}, "notes_on_the_results": {"notes": ["Holes: 0.54 mₑ in the ab plane and over 87000 along c, with a harmonic mean of 0.81. Their density-of-states mass, with all bands and valleys, is 2.43 mₑ. At the edge's own wavevector, the next band of its spin lies 0.96 eV lower. Among the states within 0.1 eV of the edge, that vertical distance falls to about 0.87 eV.", "HSE06 puts a band edge in another valley, so the masses may differ from these.", "The gap of these bands, 0.38 eV, is well under HSE06's, 1.82, but HSE06 can overstate the gaps of such compounds, so either may be the nearer.", "The magnetic cell is twice as large as the crystal's primitive cell. That folds the bands, so the next band can be the same one, brought from another wavevector.", "The remaining notes are on the crystal's structure and ground state.", "Another structure of this formula, one from the Materials Project in space group Pbam, lies 10 meV per atom below the crystal.", "Without a U, the gap in r²SCAN of a compound with moments on an open d shell can be several times too narrow."]}, "run_times": {"this_property": ["r²SCAN single point with band energies, 6 runs (24 atoms, 400 k-points, spin-polarised): from 33 s (bands at 39 k-points) to 1.8 min (bands at 320 k-points) on 16 vCPUs (AMD EPYC), summing to 7.0 min.", "BoltzTraP2, band interpolation and Boltzmann transport (24 atoms, 8 bands, 454 irreducible k-points): 4 s on 4 vCPUs (Intel Xeon).", "Together these used 1.9 vCPU-hours."]}}